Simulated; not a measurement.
{"formula": "CaSnF6", "space_group": "Fm-3m", "property": "point defect", "of": {"defect": "interstitial F"}, "method": {"name": "r²SCAN supercell at one k-point, searched from several starting structures in PBEsol, relaxed in VASP, given its energies by single points in our DFT code, corrected for its size, and set against HSE06's band edges", "program": "VASP 6.6.1 for the supercells' structures, with our DFT code for their energies, our DFT code for the band edges and the permittivity, and pydefect 0.10.1 for the correction", "known_error": "This sort of defect wasn't checked systematically, but donors' levels deeper than 0.1 eV were 0.4 eV from measured ones on average, and anion vacancies' 0.6 eV; formation energies were 0.5 eV off for Schottky and Frenkel pairs, nearly all in halides, and a like calculation of neutral oxygen vacancies was 0.8 eV off. All those tests but the oxygen vacancies' had VASP's energies for the supercells, and not our DFT code's. The cells weren't relaxed again in our DFT code, which would usually change the energies only slightly. A capture's relaxation and emission peak are more sensitive to that."}, "notes": ["Charges from +1 to −1 were calculated, in a supercell of 48 atoms whose images lie 10.3 Å apart. There, at one mean-value k-point, away from Γ, VASP relaxed nine defect structures with PBEsol, and then, with r²SCAN, the best at each charge that the defect held. A relaxation stops, often at its first step in the second functional, once it is predicted to gain under 4 meV more in the first or 8 meV in the second, and that gain is counted. One that runs out of steps may have up to 50 meV left. The size correction (after Kumagai and Oba) uses a static permittivity of 4.4.", "The remaining notes are on the crystal's structure and ground state.", "The gap of a halide in r²SCAN is typically 25 to 35% too narrow, by our tests."], "caution": "Some of these results are doubtful; see the notes after them.", "values": {"host_band_gap_eV": 8.1, "stable_charges": [1, 0, -1], "transition_levels": [{"charges": "+1/0", "above_valence_band_eV": 1.02, "below_conduction_band_eV": 7.08}, {"charges": "0/-1", "above_valence_band_eV": 3.0, "below_conduction_band_eV": 5.1}], "formation_energy_with_fermi_level_at_valence_band_top_eV": {"+1": 0.77, "0": 1.79, "-1": 4.79}, "formation_energy_with_fermi_level_in_mid_gap_eV": 0.74, "growth_for_these_energies": {"favours_the_defect": "most", "chemical_potentials_from_elements_at_0_K_eV": {"F": -1.09}, "in_equilibrium_with": ["F₂ gas at 1000 K and 1 bar"]}, "opposite_growth": {"chemical_potentials_from_elements_at_0_K_eV": {"F": -3.28}, "in_equilibrium_with": ["solid CaF₂ from the Materials Project", "solid CaSn₂F₆ from the Materials Project"], "adds_to_formation_energy_eV": 2.19}, "unpaired_electrons": {"+1": null, "0": 1, "-1": 0}, "capture_of_a_carrier": {"charge_before": 0, "captures": "electron", "zero_phonon_line_eV": 5.1, "relaxation_energy_eV": null, "mean_phonon_energy_meV": null, "huang_rhys_factor": null, "classical_barrier_to_nonradiative_capture_eV": null, "emission_peak_if_radiative_eV": null, "emission_width_at_300_K_eV": null}}, "structure": {"cell": {"a": 8.427}, "sites": [["Ca", "4a", 0, 0, 0], ["Sn", "4b", 0.5, 0.5, 0.5], ["F", "24e", 0.2664, 0, 0]], "relaxed_in": "r²SCAN", "starting_structure": "a calculated one from the Materials Project"}, "ground_state": {"method": "r²SCAN", "program": "our DFT code", "energy_above_hull_meV_per_atom": 0, "magnetic_order": "none"}, "notes_on_the_results": {"notes": ["Aligned by the mean electrostatic potential, HSE06's valence-band top lies 1.12 eV below r²SCAN's, and its conduction-band bottom 0.28 eV above r²SCAN's, whose gap is 6.69 eV with the supercell's settings. These values leave out spin–orbit coupling, which hardly changes the ground state's gap. Unless it is said below, a deep level stays put while those edges move, so its depth changes by that edge's shift.", "The formation energies and levels are from single points in our DFT code with r²SCAN, at the same k-point, on the structures that VASP relaxed: the perfect cell's and the defect's at charges of +1, 0 and −1. The elements' energies are our DFT code's too, as the chemical potentials are. The structures, the spins, the orbitals that decide which states count and the relaxation that follows a capture are VASP's. So are r²SCAN's own gap and band edges above, and the energy by which the perfect crystal traps a carrier, which therefore compares only roughly with the energies here.", "At a charge of −1, it has 1 Sn at 2.06 Å, 1 Ca at 2.30 Å and 2 F at 2.37 to 2.44 Å, and one F atom has moved 1.2 Å away from it. At a charge of 0, with one unpaired electron and 94% of the atoms' spin on two F, it has 1 F at 1.94 Å and 1 Sn at 2.20 Å, and one F atom has moved 1.0 Å away from it. At a charge of +1, it has 2 F at 1.70 to 1.74 Å.", "From its element at 0 K, whatever else that would form, it costs 1.09 eV less.", "At a charge of 0 the defect can capture an electron from the conduction-band bottom, which frees 5.10 eV. The energy that the atoms then give to phonons is too sensitive to the small forces that were left on the initial structure, so it isn't given, and nor is what follows from it. Any error in HSE06's gap passes into these energies. The electron is taken from its band's edge, though by this method it first traps itself in this crystal, by 1.12 eV, which would lower the zero-phonon line by as much.", "The spin isn't settled, since with two unpaired electrons the charge of +1 lies only about 0.04 eV higher than with none.", "F₂ is taken as no richer than at 1000 K and 1 bar, and all else is at 0 K. With the Fermi level less than 3.31 eV below the conduction-band bottom its energy is below zero, so it would form until it had pushed the Fermi level back.", "The level (+1/0) lies inside r²SCAN's own valence band, and would leave the gap if it moved with that edge to HSE06's. By this method, the last hole at a charge of +1 is bound hardly more deeply, if at all, than one that traps itself in the perfect crystal, which gains 1.73 eV with its self-interaction avoided. So it may belong or pass to the host, and that charge may not be stable. Each charge's spin was chosen at a k-point that splits degenerate levels, and in PBEsol unless another came close there, so a higher one may be the true one. Only its likeliest places were calculated, so a lower one may have been missed. Only the nearest neighbours are listed, so longer bonds may be left out. HSE06 often makes so wide a gap too narrow, by a few tenths of an eV or, in the widest, by over 2 eV, so levels may lie further from one edge or both than is given, and one just inside the true gap may be missed. The edges' error also passes into the formation energies of charged states, and of those with a shallow or localised carrier.", "Another form of this crystal is 2 meV per atom lower, so this one may be unstable to a distortion that this supercell can't hold."]}, "run_times": {"this_property": ["Our DFT code, HSE06 single point (8 atoms, 4×4×4 k-mesh): 12 s on 16 vCPUs (AMD EPYC).", "Our DFT code, r²SCAN single point with band energies (8 atoms, 5×5×5 k-mesh, bands at 4 k-points): 5 s on 4 vCPUs (AMD EPYC).", "Our DFT code, r²SCAN DFPT Γ-point phonons, permittivity and Born charges with their ground state (8 atoms, 4×4×4 k-mesh, further k-points of its own for the field's response): 27 s on 4 vCPUs (AMD EPYC).", "pydefect, finite-size charge corrections, 12 runs: 2 to 3 s each on 4 vCPUs (AMD EPYC), summing to 28 s.", "Our DFT code, r²SCAN single point, 4 runs (1 k-point): from 13 s (49 atoms, charged cell) to 26 s (49 atoms, spin-polarised) on 4 vCPUs (Intel Xeon), summing to 71 s.", "Its runs, timed or not, include those on the perfect crystal, and any on an element, but not those behind its hull of competing phases."]}}